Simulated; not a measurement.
{"formula": "Y4Ag2AuGa", "space_group": "R-3m", "property": "relaxed structure and formation energy", "method": {"name": "r²SCAN", "program": "our DFT code", "known_error": "On alloys and other crystals with few anions or none in our tests, it missed measured formation enthalpies by 0.05 eV per atom and volumes by 1.5% on average. Its competing phases and elements may have used any of our builds. Put on one zero, their energies agreed within 0.13 meV per atom in nine of ten, but about one magnetic run in fifty ended in another state."}, "notes": ["A learned potential took the relaxation's first steps, and DFT finished it. No distortion of lower symmetry was looked for, except any that an order of spins or orbitals brings, so the crystal may be unstable against one.", "The values with spin–orbit coupling rest on a further run, with no atom moved. All the others leave it out. In our tests on six compounds, our DFT code and VASP differed by 0.01 eV per atom on average in the coupling's effect on the formation energy.", "The hull is built from a list of measured and predicted phases of these elements, in the same method. Most of those were relaxed by a learned potential and then loosely by DFT, which in a few left the potential's cell as it was.", "In our tests the cohesive energies of 22 transition metals missed by 0.4 eV per atom on average, and a compound carries its elements' errors in proportion.", "The states at the Fermi level are averaged over about 0.1 eV.", "A label such as Y1 counts that element's sites, in the structure's order.", "The formation energy is relative to hcp Y (ferromagnetic in r²SCAN, unlike the real metal; the moments lower that metal by about 40 meV per Y atom), fcc Ag, fcc Au and α-Ga.", "Our list of phases has no other structure of this formula, so none was compared."], "structure": {"cell": {"a": 5.088, "c": 25.018}, "sites": [["Y", "6c", 0, 0, 0.1241], ["Y", "6c", 0, 0, 0.3741], ["Ag", "6c", 0, 0, 0.2476], ["Au", "3a", 0, 0, 0], ["Ga", "3b", 0, 0, 0.5]], "relaxed_in": "r²SCAN", "before_relaxation": {"source": "a calculated one from the Alexandria database", "space_group": "R-3m", "cell": {"a": 5.115, "c": 25.163}, "sites": [["Y", "6c", 0, 0, 0.1243], ["Y", "6c", 0, 0, 0.3743], ["Ag", "6c", 0, 0, 0.2474], ["Au", "3a", 0, 0, 0], ["Ga", "3b", 0, 0, 0.5]]}}, "values": {"formation_energy_eV_per_atom": -0.571, "energy_above_hull_meV_per_atom": 21, "cohesive_energy_eV_per_atom": 4.13, "band_gap_eV": 0.0, "states_at_fermi_level_per_eV_per_atom": 0.64, "unenhanced_sommerfeld_coefficient_mJ_per_K2_per_mol_of_atoms": 1.51, "density_g_per_cm3": 7.44, "volume_Å3_per_atom": 23.37, "magnetic_order": "none", "formation_energy_with_spin_orbit_eV_per_atom": -0.581, "band_gap_with_spin_orbit_eV": 0.0, "states_at_fermi_level_with_spin_orbit_per_eV_per_atom": 0.61, "dimensions_of_bonding": 3, "is_polar": false, "nearest_neighbours_Å": {"Y–Ag": 3.09, "Y–Au": 3.11, "Y–Ga": 3.12}, "neighbours": {"Y1": "4 Ag at 3.09 Å, 1 Au at 3.11 Å, 3 Ga at 3.12 Å and 6 Y (3 at 3.60 and 3 at 3.63 Å)", "Y2": "3 Au at 3.11 Å, 4 Ag (3 at 3.15 and 1 at 3.16 Å), 1 Ga at 3.15 Å and 6 Y (3 at 3.58 and 3 at 3.60 Å)", "Ag": "8 Y (4 at 3.09, 3 at 3.15 and 1 at 3.16 Å), 3 Ga at 3.57 Å and 3 Au at 3.64 Å", "Au": "8 Y at 3.11 Å and 6 Ag at 3.64 Å", "Ga": "8 Y (6 at 3.12 and 2 at 3.15 Å) and 6 Ag at 3.57 Å"}, "lowest_mixture_of_other_formulas": [{"formula": "YAg", "space_group": "Pm-3m", "share_of_atoms": 0.5, "formation_energy_eV_per_atom": -0.323, "structure_is_from": "the Materials Project"}, {"formula": "YAu", "space_group": "Cmcm", "share_of_atoms": 0.25, "formation_energy_eV_per_atom": -0.957, "structure_is_from": "the Materials Project"}, {"formula": "YGa", "space_group": "Cmcm", "share_of_atoms": 0.25, "formation_energy_eV_per_atom": -0.764, "structure_is_from": "the Materials Project"}], "energy_above_that_mixture_meV_per_atom": 21}, "notes_on_the_results": {"notes": ["No lower state came from starting with parallel or opposed spins."]}, "run_times": {"relaxation_and_ground_state": ["The learned potential PET-MAD, first guess at the structure, which DFT may not use (8 atoms): 11 s on 4 vCPUs (AMD EPYC).", "Our DFT code, r²SCAN single point, 11 runs: from 8 s (8 atoms, 196 k-points, light settings) to 30 s (16 atoms, 98 k-points, spin-polarised, light settings) on 4 vCPUs (AMD EPYC), summing to 3.1 min.", "Our DFT code, r²SCAN relaxation (8 atoms, 242 k-points, 6 steps): 8 s on 16 vCPUs (AMD EPYC).", "Our DFT code, r²SCAN single point with band energies (8 atoms, 256 k-points, bands at 150 k-points): 9 s on 16 vCPUs (AMD EPYC).", "Our DFT code, r²SCAN single point with density of states (8 atoms, 108 k-points, 864-point k-mesh for the density of states): 19 s on 4 vCPUs (AMD EPYC).", "Our DFT code, r²SCAN+SOC single point with density of states (8 atoms, 108 k-points, 864-point k-mesh for the density of states): 19 s on 16 vCPUs (AMD EPYC).", "Together these used 24 vCPU-minutes."]}}